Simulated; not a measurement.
{"formula": "LaOCl", "space_group": "P4/nmm", "property": "an insulator's band gap by Slater's half-occupation idea, a semilocal stand-in for GW", "method": {"name": "the DFT-1/2 method, starting from the crystal as relaxed in r²SCAN", "program": "VASP 6.6.1; Quantum ESPRESSO 7.5 for the free atoms' tabulated potentials", "run_in": "PBEsol-1/2", "in_general": "Ferreira, Marques and Teles's method (2008) adds to PBEsol the change in an atom's potential on losing half an electron, cut off to give the widest gap. It is self-consistent, without spin–orbit coupling. Quantum ESPRESSO's atomic code gives that change in the potential, and VASP the levels. Our own scripts trim the change, add it to the PAW data, choose the shells and radii, and find the band edges.", "caveats": ["Its base functional and its rule for d shells were kept here partly because the alternatives overshot measured gaps further, and this crystal may have been among those compared."]}, "values": {"band_gap_in_PBEsol-1/2_in_eV": 6.2, "excess_of_the_least_direct_gap_over_the_band_gap_in_PBEsol-1/2_in_eV": 0}, "structure": {"origin_choice": 2, "cell": {"a": 4.119, "c": 6.947}, "sites": [["La", "2c", 0.25, 0.25, 0.1744], ["O", "2a", 0.75, 0.25, 0], ["Cl", "2c", 0.25, 0.25, 0.6317]], "relaxed_in": "r²SCAN", "starting_structure": "a measured one from the Crystallography Open Database"}, "notes_on_the_results": {"notes": ["Band gap in PBEsol-1/2, by VASP, on the structure that r²SCAN gave: 6.20 eV, direct, at Γ.", "In plain PBEsol, the valence top's projection on the atoms' orbitals is 59% O p and 34% Cl p. Half an electron was taken from each of O 2p and Cl 3p.", "The radii were scanned on a coarser k-mesh, where plain PBEsol gives a gap of 3.97 eV. Each shell was scanned with the other kept shells corrected. With O 2p's potential cut off at 1.46, 1.71 and 2.00 Å, the gap is 6.04, 6.20 and 6.08 eV, against 4.16 without it, so 1.73 Å was taken, at the peak of a curve through those. With Cl 3p's potential cut off at 1.55, 1.81 and 2.12 Å, the gap is 6.02, 6.20 and 6.05 eV, against 4.44 without it, so 1.82 Å was taken, at the peak of a curve through those.", "With the correction, the projection is 55% O p and 39% Cl p at the valence top, and 67% La f and 24% La d at the conduction bottom.", "Band gap in r²SCAN itself, by our DFT code in the ground state: 4.56 eV, direct, at Γ."]}, "run_times": {"this_calculation": ["VASP, PBEsol-1/2 ground state and band-edge search, with the coarser runs that choose the correction (6 atoms, 72 k-points): 2.7 min on 16 vCPUs (AMD EPYC)."]}}